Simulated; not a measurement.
{"formula": "Zn2VWO6", "space_group": "P2_1/c", "property": "band gap and magnetic moments under pressure", "method": {"name": "r²SCAN+U (U = 1 eV on V and 3 eV on W), from cells of slightly less and more volume with the shape and atoms relaxed, at 0 K", "program": "dft", "known_error": "In our tests of r²SCAN on nine mostly stiff crystals without moments, the gap's dE/d ln V was on average 1.0 eV from the measured one and its dE/dP 7 meV per GPa, though a soft crystal's error per GPa can be many times that, and those tests say nothing of a magnet's slopes."}, "notes": ["The slopes leave out spin–orbit coupling, which can change them.", "The remaining notes are on the crystal's structure and ground state.", "The gap in r²SCAN+U may be too narrow, but a U on Mo or W can also open a gap in a crystal that is really a metal.", "The magnetic orders were compared without spin–orbit coupling, which is strong on W, and can change which is lowest.", "r²SCAN+U can choose the wrong magnetic order, or give one to a crystal that really has none."], "caution": "Some of these results are doubtful; see the notes after them.", "structure": {"cell": {"a": 5.198, "b": 5.182, "c": 9.258, "beta": 124.14}, "sites": [["Zn", "4e", 0.2594, 0.0274, 0.7469], ["V", "2a", 0, 0, 0], ["W", "2d", 0.5, 0, 0.5], ["O", "4e", 0.1049, 0.1783, 0.4342], ["O", "4e", 0.2738, 0.6853, 0.4353], ["O", "4e", 0.3669, 0.0848, 0.252]], "relaxed_in": "r²SCAN+U (U = 1 eV on V and 3 eV on W)", "starting_structure": "a calculated one from the Alexandria database"}, "values": {"gap_slope_with_pressure_meV_per_GPa": -5.1, "gap_slope_with_log_volume_eV": 1.04, "least_direct_gap_slope_with_log_volume_eV": -0.12, "log_moment_slope_with_log_volume": 0.3, "hydrostatic_bulk_modulus_GPa": 204}, "ground_state": {"method": "r²SCAN+U", "program": "dft", "energy_above_hull_meV_per_atom": 90, "band_gap_eV": 1.02, "band_gap_with_spin_orbit_eV": 1.0, "magnetic_order": "antiferromagnetic"}, "notes_on_the_results": {"notes": ["With 2% less and more volume (steps of 0.02 in ln V), and the shape and atoms relaxed, in the same magnetic order, the pressure changes by +4.27 and −3.89 GPa, which is a bulk modulus of 204 GPa. Each 1% of volume changes a by 0.34%, b by 0.25% and c by 0.41%, and the angles too.", "The r²SCAN+U gap changes by −21 meV when squeezed and by +21 meV when stretched, so dE/d ln V is 1.04 eV and dE/dP is −5.1 meV per GPa.", "The least direct gap changes by +2 meV when squeezed and by −3 meV when stretched, so its dE/d ln V is −0.12 eV and its dE/dP is 0.6 meV per GPa.", "The integral of the spin density's size, which is 0.31 μB per atom, changes by −0.58% when squeezed and by +0.62% when stretched, so d ln m/d ln V is 0.30.", "A slope of under 1 eV in the volume is within the method's error, so even its sign is unsure.", "The remaining notes are on the crystal's structure and ground state.", "The lowest calculated mixture of competing phases rests on the fitted energy of W, with which that metal's compounds are usually off by 0.1 eV for each of its atoms, and seldom by over 0.3. Alloys and other metal-rich compounds of W are left out in r²SCAN+U, and one of them might lower the mixture."]}, "run_times": {"this_property": ["r²SCAN+U relaxation in a fixed cell, 7 runs (20 atoms, 200 k-points, spin-polarised): from 44 s (2 steps) to 3.4 min (6 steps) on 16 vCPUs, summing to 13 min.", "r²SCAN+U single point with band energies, 3 runs (20 atoms, 200 k-points, spin-polarised): from 37 s (bands at 82 k-points) to 46 s (bands at 98 k-points) on 16 vCPUs (AMD EPYC), summing to 2.1 min.", "Together these used 3.9 vCPU-hours."]}}